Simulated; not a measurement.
{"formula": "NiPt2In4", "space_group": "R-3m", "property": "optical response and colour of a metal", "method": {"name": "r²SCAN", "program": "dft", "known_error": "In our tests on 21 metals, its reflectance near 633 nm missed the measured one by 4 percentage points in the median, but by 19 to 28 in copper, TiN and AuAl₂, and in an earlier test by 38 in VN."}, "notes": ["The spectrum is that of independent particles, without local fields or spin–orbit coupling. The free electrons' damping isn't calculated, but taken as 0.1 eV. The transitions between bands are smeared by 0.1 eV, and their lifetimes, which would smooth peaks and dips, are left out.", "A reflectance is a flat surface's at normal incidence, and the colour is that of its mirror reflection in daylight. They and ε are means over polarisations. The film is free-standing and has that mean ε, and the sunlight is AM1.5G. The sphere is far smaller than the wavelength, and a value for a range is a mean over photon energy.", "The lowest plasmon is taken as the first energy at which ε₁ rises through zero with an ε₂ under 2, or under 5 if that zero is sharp. The strongest peak of energy loss can lie far higher. Over 8 eV ε₁ often grazes zero, so the plasmon can be many eV wide, and another zero could have counted. Its energy hasn't been tested against measurement."], "values": {"unscreened_plasma_energy_of_free_electrons_eV": 5.96, "least_unscreened_plasma_energy_over_polarisations_eV": 5.59, "polarisation_of_plasmon_and_onset": "none, as they are those of the mean ε", "lowest_plasmon_eV": 11.86, "interband_onset_eV": null, "reflectance_percent": {"450 nm": 55, "550 nm": 63, "633 nm": 65, "650 nm": 65}, "permittivity_at_633_nm": {"ε1": -10, "ε2": 17}, "interband_ε2": {"0.5 eV": 100, "0.75 eV": 54, "1 eV": 25, "1.25 eV": 23, "1.5 eV": 21, "2 eV": 16, "3 eV": 12, "5 eV": 5.1}, "plasmonic_quality_−ε1/ε2_at_633_nm": 0.63, "colour_CIELAB": {"L*": 83, "a*": 0, "b*": 6, "C*": 6}, "sunlight_absorbed_by_an_opaque_piece_percent": 30, "daylight_through_a_10_nm_film_percent": 28, "width_of_hyperbolic_range_eV": 0.0, "absorption_of_a_small_sphere_in_water_um2_per_um3": {"400 to 700 nm": 18, "700 to 1350 nm": 4.4}, "mean_interband_ε2_from_800_to_2500_nm": 39}, "structure": {"cell": {"a": 4.245, "c": 27.33}, "sites": [["Ni", "3a", 0, 0, 0], ["Pt", "6c", 0, 0, 0.0931], ["In", "6c", 0, 0, 0.1989], ["In", "6c", 0, 0, 0.3764]], "relaxed_in": "r²SCAN", "starting_structure": "a calculated one from the Alexandria database"}, "ground_state": {"method": "r²SCAN", "program": "dft", "energy_above_hull_meV_per_atom": 118, "magnetic_order": "none"}, "notes_on_the_results": {"notes": ["The free electrons' plasma energy is 5.96 eV (6.1 across c and 5.6 along c). With the transitions between bands, the lowest plasmon lies at 11.86 eV, where the mean ε₁ rises through zero and ε₂, with the free electrons' part, is 1.4.", "The mean ε₂ of the transitions between bands is already over 1 at 0.3 eV, the lowest energy that is looked at, so no onset is given. A clear window, in which it stays under 1 just above the plasmon, is looked for only where the plasmon lies under 5 eV.", "At 633 nm, by axis, ε is −15 + 17i across c and −1.9 + 15i along c. Depending on the polarisation, it reflects 71% across c and 52% along c, a contrast of 19 points.", "The absorption of a small sphere of it in water has no strong, clear peak between 0.5 and 5 eV, but rises to 104 μm² per μm³ by 5 eV. The sphere's plasmon needs ε₁ near −3.5 and a small ε₂."]}, "run_times": {"this_property": ["r²SCAN single point with independent-particle optics (7 atoms, 400 k-points, 112 bands, k·p interpolation between the k-points): 90 s on 4 vCPUs (Intel Xeon)."]}}